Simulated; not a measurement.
{"film": "PtSi", "face": "PtSi(011)", "precursor": "PtF6", "co_reactants": ["SiCl4", "H2"], "about": "A calculated cycle of thermal atomic layer deposition (ALD), in growth on one face of the film itself, so it says nothing of nucleation on another material. Its values are calculated, and use a measurement only where they say so. The precursor and the process may never have been tried, and volatility wasn't calculated. * marks an adsorbed species, (g) a gas and (s) a solid. Formulas show which atoms are joined, and no multiple bonds.", "caveat": "In rev-vdW-DF2's tests of this slab with Cl, CO and an adatom, a finer k-mesh than the energies' moved an energy of adsorption by up to 0.02 eV (1.4%), and more held layers by 0.11 eV (9.7%), where the percentages are of those energies' mean size.", "series": ["Thermal ALD on PtSi(011) with SiCl4 and then H2, in which the metal's precursor changes", "Thermal ALD on PtSi(011) from PtF6, in which the co-reactant changes", "Thermal ALD from PtF6 and SiCl4 and then H2, in which the film or its face changes"], "conditions": "PtF6 at 10 Pa for 2 s, then SiCl4 at 100 Pa for 10 s, then H2 at 100 Pa for 10 s, each followed by 5 s in vacuum.", "method": {"slab": "The slab was cut from the crystal at rev-vdW-DF2's lattice (a = 5.657, b = 3.626, c = 5.967 Å), and is 8.2 Å thick, with its lowest 50% of atoms held and Si outermost. In rev-vdW-DF2 it had the lowest surface energy of 37 endings of 9 low-index faces that aren't polar, each in its smallest cell, at chemical potentials midway between those of the film's equilibria with its two neighbouring solids.", "dft": "Plane-wave PAW DFT in our DFT code. Each adsorbed fragment and each step was calculated alone on a slab about 11 to 14 Å wide. Learned potentials proposed poses and paths, and rev-vdW-DF2 gave the structures and the adsorbates' harmonic vibrations. r²SCAN+rVV10, optB88-vdW and RPBE are single points on those. optB88-vdW is close kin to rev-vdW-DF2, so their agreement shows little. RPBE has no dispersion, and can leave a molecule unbound on those structures, which acts as a false barrier to its landing, so its kinetics means little for bulky precursors.", "network": "The steps were listed by rule: the loss of each ligand, the scissions of small fragments, chosen transfers of H and of ligands, and the ways to volatile products. A step outside that list may be faster. A metal complex or silane that any of our cycles doses is taken only in the pose in which it lands, even where a step makes it on the face. Some have a form that is lower by 0.2 to about 2 eV, so such a step can be far too slow.", "rates": "Harmonic transition-state theory, on the adsorbates' own modes less a saddle's lowest, with those under 50 cm⁻¹ raised to that, and ideal gases with their full entropy. There's no tunnelling, and equivalent paths count once. Diffusion and a molecule's landing in its adsorbed state are assumed to have no barrier. An atom joins or leaves a solid, with no barrier, as a bare adatom. On a flat face a lone one usually lies well above the solid, so the last ligand may leave more easily at a real step or island. A metal atom can also do so with one of the face's O, as at a kink, and in a further run with one halogen. Either can give etching, which may or may not be real. Where DFT's layers of a compound film's own elements, or of Al or Zn, gather into islands, atoms also pass straight between those and the solids, which can speed etching as well as growth, though a step's values are a lone adatom's. Other atoms first have to leave theirs.", "simulation": "Our own mean-field rate equations, with 15 sites a nm² and nothing fitted to measurements, ran from the clean face for up to 100 cycles. Residues can go on building up for thousands, so even a growth that isn't marked as still changing may later fall, or stop. By-products never return, one with a metal, Si or B but no C or H leaves no faster than its vapour pressure in that functional allows (where it isn't also a reactant, and the calculated solids and 100 Pa of O2 can make it up; RPBE's is often many powers of ten above the others', and can give false etching), and the face keeps its structure. In a cycle, residues stay on top and block the face, and a solid that their chemical potentials favour is only noted. The precursor was also run by itself, on the steps that all its cycles on this face share, and once more with its metal's carbides, nitrides, oxides and phosphides free to grow and one atomic layer of the film within reach. Any carbon of its own can also become graphite, with no barrier, in a third such run, and in no other. In those three its own O, and its N except on a nitride, are crowded as its other fragments are. No other solid has a surface of its own, so the model can miss the growth of an oxide that ends a real window. The cycles ended sooner only where they repeated exactly, or were very slow to integrate. Any others are marked as still changing if their deposit varied by over 5% plus 0.005 atoms a nm² in the last 30, unless they swing. A swing's mean can depend on the time steps. The metal and each calculated compound of the film's two elements can grow, with no barrier to nucleation or to mixing, though a bare metal atom reaches a compound only through its pure solid, and one atomic layer of the earlier film can react in each cycle, or in the whole of a reactant's run by itself. Many windows rest on that depth. Pt2Si3 is left out, as it's unstable to PtSi and Si at 300 °C in all four functionals. Si or B that nothing takes up stays adsorbed, so its dose limits itself by assumption. Bare foreign adatoms that are under 1e-20 a site name no solid, unless the face also holds islands of them, or bare carbon chains. A gas whose solids weren't calculated is assumed to have another halide's vapour pressure: PtCl2 takes PtI2's. In rev-vdW-DF2 at 300 °C, 37 pairs of one metal's like chlorides, bromides and iodides, of which at least one was under 100 Pa, differed by a mean 0.8 powers of ten (6% of the free energy of vaporisation), and Mo's and Rh's fluorides by up to 4.", "crowding": "A fragment's binding weakens as in DFT's layers of it, or of one with the same two or more atoms other than H, and steeply beyond the densest, which a small cell can make too sharp for a large ligand. Any other, and NH3, is raised by the layer's spreading pressure times its van der Waals footprint, and if it's volatile by at most its binding. Any attraction in DFT's layers is left out, unless single atoms gather into islands. A gas with a calculated vapour pressure counts as volatile above 1e-4 Pa, a sharp switch that can itself start or stop the growth. Only this cycle's own layers lend their curves, so another cycle on this face may crowd the same fragment differently. A molecule that may lie on top of the layer takes almost no room, so one that evaporates slowly can pile up past a layer. A metal complex's saddle is raised as its reactants are, and any other by the mean of its two sides. There are no hydrogen bonds between unlike species, so NH3 and H2O are hindered too much. In 5678 of our rev-vdW-DF2 calculations of a fragment or a saddle in a layer of another, made after this rule was chosen, the mean rise was 0.52 eV, and 0.80 eV by this rule, whose mean error was 0.50 eV (77% of the rises' mean size). 40% of those layers were of O, CO, Cl or F, and 75% on pure metals. A full layer can jam, since a step's products need their whole size in it, which can give a false lack of growth. Growth can be very sensitive to those sizes: making one residue 7% smaller cut one cycle's a hundredfold, and giving fragments that differ only in H their own sizes, in place of one, moved some onsets by over 200 K, in several functionals alike. The model also assumes that H crowds only H, that bare metal atoms crowd only each other, that a co-reactant's own O, N, halogen, Si, B, Al or Zn species crowd only each other (but for O beside a halide or oxide precursor), and that all the rest crowd each other. In DFT's layers those groups do crowd each other. The assumption stands in for a real layer's defects and for reactions on top of it, so the groups' amounts can add up to more than a real face holds. One further run has a single group."}, "checks_against_measurements": ["This model missed our pass mark against published processes (70% of each outcome right, and temperatures within 50 K, better than guessing their median and 75% in order). So did an earlier version, whose cases guided its changes. It ran at its own doses, on flat faces, and is fitted to no case, but wasn't built blind to any. Growth counted, self-limited or not, at any temperature that the paper tried, unless one foreign solid stayed favoured. The figures are rev-vdW-DF2's. Its new cases are too few for a pass. Of 6 processes that grew the metal, it grew it in 3, but all of those are just old cases with one more dose. In 6 that grew an oxide or a nitride, it grew no metal, but nothing else either. For 7 precursors, its temperatures of decomposition were a mean 219 K from the published ones (42% of the absolute temperature; +162 K with its sign), or 120 K (23%; +40 K) if their carbon can become graphite, against 85 K for guessing their median. Many of the published ones are only upper bounds, and one is disputed. On the old cases, which are no test of the changes, it grew the metal in 19 of the 24 that did (RPBE in 4, and rev-vdW-DF2 in 2 if every adsorbate crowds every other), and wrongly in 3 of the 11 that didn't. It was off by 78 K (16%; +58 K) in 18 lowest reported temperatures of growth, against 47 K for guessing, and by 267 K (50%; +255 K) in 8 of decomposition, or 126 K (24%; +37 K) with graphite, against 86 K. Temperatures outside 50 to 650 °C count as those ends, and without graphite 9 of the 15 precursors didn't decompose below 650 °C. Most of the processes that grew the metal burn the ligands of Ru, Rh or Ir, and none confirms the model's growth from a chloride, or of a silicide or an aluminide.", "Against the tabulated enthalpies of 26 whole reactions of 12 precursors (halides, carbonyls and RuO₄), for each molecule of precursor, the mean absolute error was 1.57 eV (47% of the mean size) in rev-vdW-DF2, 1.59 (47%) in r²SCAN+rVV10, 1.94 (57%) in optB88-vdW and 1.76 (52%) in RPBE. Every one was too far uphill in every method, so the methods' spread doesn't show this error. VASP repeated three of them in all but RPBE, and was a further 0.05 to 0.36 eV uphill (2% to 13% of the error). In rev-vdW-DF2, 93 differences between them of over 0.3 eV (5.1 on average) were 15% off, and 95% had the right sign. So rev-vdW-DF2 missed our pass mark (0.5 eV and 15%). For 3 that burn two precursors' ligands, the mean absolute error was 5.53 eV (8.9% of the mean size) in rev-vdW-DF2, 4.46 (7.1%) in r²SCAN+rVV10, 5.67 (9.1%) in optB88-vdW and 4.88 (7.8%) in RPBE. So rev-vdW-DF2 missed our pass mark (the same).", "Against 15 barriers of small molecules on Ru, Rh, Ir and NiAl, derived from measurements (three are those of functionals that match molecular beams, one of them RPBE), the mean absolute error was 0.41 eV (46% of the mean size) in rev-vdW-DF2, 0.50 (55%) in r²SCAN+rVV10, 0.35 (39%) in optB88-vdW and 0.16 (18%) in RPBE. On average rev-vdW-DF2 put the 7 from the gas 0.56 eV (77%) too low, the 5 splittings on the surface 0.29 eV (31%) too low and the 3 recombinations 0.28 eV (22%) too high. In rev-vdW-DF2, 29 differences between them of over 0.2 eV (0.87 on average) were 58% off, and 86% had the right sign. So rev-vdW-DF2 missed our pass mark (0.2 eV and 25%, with differences under 50% off and 85% right in sign). RPBE met it. Trends between faces are barely tested. No measured case had a halogen, a precursor or a large ligand, or was on Mo or a silicide.", "Against 9 binding energies of H, O and small molecules on Ru, Rh and Ir, derived from measurements, the mean absolute error was 0.33 eV (29% of the mean size) in rev-vdW-DF2, 0.49 (43%) in r²SCAN+rVV10, 0.33 (29%) in optB88-vdW and 0.29 (25%) in RPBE. In rev-vdW-DF2, all of them were too strong. RPBE's error is mostly that of NH₃ and two alkanes, which it binds too weakly or not at all. In rev-vdW-DF2, 7 differences between them of over 0.2 eV (0.61 on average) were 25% off, and 100% had the right sign. So rev-vdW-DF2 missed our pass mark (0.2 eV and 25%, with differences under 50% off and 85% right in sign). Trends between faces are barely tested. No measured case had a halogen, a precursor or a large ligand, or was on Mo or a compound."], "this_network": {"fragments": 48, "steps": {"with a saddle": 59, "with no saddle on their lowest proposed path": 4, "with an estimated top": 3, "dropped, since a fragment of theirs falls apart by itself": 3}, "layers": 9}, "how_steps_are_given": "Each functional's list is the reaction energy and the barrier (electronic, in eV), and log10 of the rate constant per second at 200, 300 and 400 °C. All are for the bare face, and count from reactants that lie apart, so crowding changes them. A rate is the constant times each reactant's coverage, and a landing's is for one site at its dose's pressure. The bonds and the prefactor are rev-vdW-DF2's, and the prefactor goes with the electronic barrier at 300 °C. The lists of fastest steps rank only scissions, chosen transfers and desorption, and not additions or most other reverse steps, which may be faster.", "cycle": {"simulation": "rev-vdW-DF2's at 375 °C", "outcome": "self-limited growth, off the film's composition", "its last cycle's balance for each Pt atom, to two figures, without traces but with side reactions, which an endless supply of gas can make huge": "3.7 PtF6(g) + 4.3 H2(g) → Pt(s) + 0.067 PtF5(g) + 2.6 PtF4(g) + 1.3 F2(g) + 0.15 HCl(g) + 8.4 HF(g) + 0.054 F(g)", "doubt": "For its gases to leave at 375 °C, the model's crowding has to weaken their binding: PtF4's by at least 3.2 eV and F2's by at least 6.8 eV. On a real face they may stay, or react in another way.", "route": "One closed route along that cycle's net flows, for one unit of Pt. Others run beside it, so its net reaction needn't be the balance. On balance this route takes up no SiCl4.", "net": {"reaction": "PtF6(g) + 3 H2(g) → Pt(s) + 6 HF(g)", "electronic energy, and free energy at 200, 300 and 400 °C with each gas at 1 bar, in eV": {"rev-vdW-DF2": [-8.58, -9.71, -10.02, -10.33], "r²SCAN+rVV10": [-8.78, -9.91, -10.22, -10.53], "optB88-vdW": [-8.26, -9.39, -9.7, -10.01], "RPBE": [-8.58, -9.7, -10.02, -10.33]}, "agreement": "The functionals agree on the sign at 300 °C, where they differ by up to 0.52 eV, or 5% of its mean size.", "by_other_methods": {"about": "Enthalpy at 298 K, partly from measurement. The gases and the solid's free atoms are in each method, in Gaussians, with rev-vdW-DF2's vibrations. The atoms condense by their elements' measured enthalpies of sublimation (CRC Handbook, 2000), and a compound forms from its elements in rev-vdW-DF2. It has no spin–orbit coupling, whose lowering of a heavy atom would put deposition further downhill. No rate or simulation uses it. Against the tabulated enthalpies of 12 reductions of gaseous halides and oxides by H₂, the mean absolute error was 0.46 eV (20% of the mean size) in ωB97M-V, 0.55 (23%) in ωB97M(2) and 0.35 (15%) in CCSD(T). So ωB97M-V missed our pass mark (0.5 eV and 15%). On the 26 reactions by which the slabs' methods were checked, the mean absolute error was 0.72 eV (21% of the mean size) in ωB97M-V, 0.85 (25%) in ωB97M(2) and 0.32 (9.4%) in CCSD(T). On the 3 that burn ligands, the mean absolute error was 1.68 eV (2.7% of the mean size) in ωB97M-V, 1.68 (2.7%) in ωB97M(2) and 0.32 (2.1%) in CCSD(T) (on the 1 that gave a value). No scored case had Rh or Ir.", "enthalpy_at_25_°C_eV": {"CCSD(T)": -11.53, "ωB97M-V": -11.27, "ωB97M(2)": -10.77}}}, "doses": [{"dose": "PtF6", "sum": "PtF6(g) → Pt(s) + 6 F*", "steps": [{"step": "PtF6(g) → PtF6*", "rev-vdW-DF2": [-6.41, 0.0, 3.7, 3.6, 3.6], "r²SCAN+rVV10": [-7.24, 0.0, 3.7, 3.6, 3.6], "optB88-vdW": [-6.62, 0.0, 3.7, 3.6, 3.6], "RPBE": [-5.53, 0.0, 3.7, 3.6, 3.6]}, {"step": "PtF6* → PtF4* + 2 F*, with no saddle by assumption", "note": "Many starts of PtF6* fell apart as they relaxed on the learned potential PET-MAD, so the simulation lets it split and rejoin with no saddle, beside any path that has one. DFT didn't test that.", "reaction_energy_eV": {"rev-vdW-DF2": -5.5, "r²SCAN+rVV10": -5.87, "optB88-vdW": -5.48, "RPBE": -5.36}}, {"step": "PtF4* → PtF3* + F*", "note": "In DFT further bonds parted beyond its top.", "rev-vdW-DF2": [-1.56, 0.06, 12.2, 12.4, 12.4], "r²SCAN+rVV10": [-1.57, 0.14, 11.4, 11.7, 11.9], "optB88-vdW": [-1.54, 0.05, 12.4, 12.5, 12.5], "RPBE": [-1.74, 0.16, 11.3, 11.5, 11.7], "bonds_at_the_saddle": "Pt–F 2.30 Å", "log10_prefactor": 12.9}, {"step": "PtF3* → PtF2* + F*", "rev-vdW-DF2": [-1.18, 0.01, 12.7, 12.7, 12.7], "r²SCAN+rVV10": [-1.17, 0.03, 12.5, 12.6, 12.6], "optB88-vdW": [-1.16, 0.0, 12.8, 12.8, 12.8], "RPBE": [-1.26, 0.0, 13.0, 13.0, 13.0], "bonds_at_the_saddle": "Pt–F 2.59 Å", "log10_prefactor": 12.8}, {"step": "PtF2* → PtF* + F*", "note": "Its lowest proposed path had no saddle. Any further barrier is the height of a pose on that path over the lowest one.", "rev-vdW-DF2": [-2.61, 0.0, 13.0, 13.1, 13.1], "r²SCAN+rVV10": [-2.87, 0.0, 13.0, 13.1, 13.1], "optB88-vdW": [-2.52, 0.0, 13.0, 13.1, 13.1], "RPBE": [-2.7, 0.0, 13.0, 13.1, 13.1], "log10_prefactor": 13.1}, {"step": "PtF* → Pt* + F*", "note": "Its lowest proposed path had no saddle. Any further barrier is the height of a pose on that path over the lowest one.", "rev-vdW-DF2": [-1.6, 0.0, 13.0, 13.1, 13.1], "r²SCAN+rVV10": [-1.74, 0.0, 13.0, 13.1, 13.1], "optB88-vdW": [-1.61, 0.0, 13.0, 13.1, 13.1], "RPBE": [-1.28, 0.0, 13.0, 13.1, 13.1], "log10_prefactor": 13.1}, {"step": "Pt* → Pt(s)", "reaction_energy_eV": {"rev-vdW-DF2": -0.51, "r²SCAN+rVV10": -0.51, "optB88-vdW": -0.49, "RPBE": -0.42}}]}, {"dose": "H2", "sum": "3 H2(g) + 6 F* → 6 HF(g)", "steps": [{"step": "H2(g) → H2*", "times": "3", "rev-vdW-DF2": [-0.05, 0.0, 5.8, 5.7, 5.7], "r²SCAN+rVV10": [-0.05, 0.0, 5.8, 5.7, 5.7], "optB88-vdW": [-0.07, 0.0, 5.8, 5.7, 5.7], "RPBE": [0.01, 0.01, 5.8, 5.7, 5.7]}, {"step": "H2* → 2 H*", "times": "3", "rev-vdW-DF2": [-1.23, 0.43, 6.1, 6.7, 7.1], "r²SCAN+rVV10": [-1.59, 0.31, 7.4, 7.8, 8.0], "optB88-vdW": [-1.2, 0.5, 5.3, 6.1, 6.6], "RPBE": [-1.2, 0.5, 5.4, 6.1, 6.6], "bonds_at_the_saddle": "H–H 0.98 Å", "log10_prefactor": 10.5}, {"step": "F* + H* → HF*", "times": "6", "rev-vdW-DF2": [2.21, 2.48, -13.0, -8.4, -5.2], "r²SCAN+rVV10": [2.59, 2.81, -16.5, -11.3, -7.7], "optB88-vdW": [2.24, 2.57, -13.9, -9.2, -5.8], "RPBE": [2.17, 2.56, -13.8, -9.1, -5.8], "bonds_at_the_saddle": "F–H 1.07 Å", "log10_prefactor": 13.4}, {"step": "HF* → HF(g)", "times": "6", "rev-vdW-DF2": [0.23, 0.23, 11.7, 12.0, 12.2], "r²SCAN+rVV10": [0.26, 0.26, 11.4, 11.7, 11.9], "optB88-vdW": [0.26, 0.26, 11.4, 11.7, 11.9], "RPBE": [0.05, 0.05, 13.0, 13.1, 13.1], "log10_prefactor": 14.0}]}]}, "competing_reactions": {"fastest_steps_of_each_reactant_and_ligand": {"PtF6*": [{"step": "PtF6* → PtF4* + 2 F*, with no saddle by assumption", "values": "as above"}, {"step": "PtF6* → PtF5* + F*", "note": "In DFT further bonds parted beyond its top.", "rev-vdW-DF2": [-2.5, 0.02, 12.8, 12.9, 12.9], "r²SCAN+rVV10": [-2.63, 0.06, 12.4, 12.5, 12.6], "optB88-vdW": [-2.47, 0.01, 13.0, 13.0, 13.0], "RPBE": [-2.3, 0.0, 13.0, 13.1, 13.1], "bonds_at_the_saddle": "Pt–F 2.37 Å", "log10_prefactor": 13.1}, {"step": "PtF6* + Si* → PtF5* + SiF*", "note": "Its top is the highest of several saddles.", "rev-vdW-DF2": [-2.22, 4.2, 5.6, 6.6], "r²SCAN+rVV10": [-2.13, 0.9, 2.5, 4.2, 5.4], "optB88-vdW": [-2.23, 0.66, 5.0, 6.3, 7.2], "RPBE": [-1.92, 0.72, 4.5, 5.8, 6.7], "bonds_at_the_saddle": "Pt–F 2.18 Å, F–Si 3.34 Å", "log10_prefactor": 12.1}, {"step": "PtF6* → PtF6(g)", "rev-vdW-DF2": [6.41, 6.41, -51.1, -39.3, -31.1], "r²SCAN+rVV10": [7.24, 7.24, -59.9, -46.6, -37.3], "optB88-vdW": [6.62, 6.62, -53.3, -41.1, -32.7], "RPBE": [5.53, 5.53, -41.7, -31.6, -24.5], "log10_prefactor": 17.1}], "SiCl4*": [{"step": "SiCl4* → SiCl4(g)", "rev-vdW-DF2": [0.39, 0.39, 12.2, 12.7, 13.0], "r²SCAN+rVV10": [0.44, 0.44, 11.6, 12.2, 12.6], "optB88-vdW": [0.51, 0.51, 10.9, 11.6, 12.1], "RPBE": [-0.24, 0.0, 13.0, 13.1, 13.1], "log10_prefactor": 16.1}, {"step": "SiCl4* → SiCl3* + Cl*", "rev-vdW-DF2": [-1.49, 0.52, 6.9, 7.8, 8.5], "r²SCAN+rVV10": [-1.73, 0.56, 6.5, 7.5, 8.2], "optB88-vdW": [-1.45, 0.54, 6.6, 7.6, 8.3], "RPBE": [-1.35, 0.79, 4.0, 5.5, 6.5], "bonds_at_the_saddle": "Si–Cl 2.13 Å", "log10_prefactor": 12.4}], "H2*": [{"step": "H2* → H2(g)", "rev-vdW-DF2": [0.05, 0.05, 11.8, 11.7, 11.6], "r²SCAN+rVV10": [0.05, 0.05, 11.8, 11.8, 11.7], "optB88-vdW": [0.07, 0.07, 11.6, 11.5, 11.5], "RPBE": [-0.01, 0.0, 12.4, 12.3, 12.1], "log10_prefactor": 12.2}, {"step": "H2* → 2 H*", "values": "as above"}, {"step": "H2* + F* → HF* + H*", "rev-vdW-DF2": [0.98, 1.64, -7.3, -4.4, -2.3], "r²SCAN+rVV10": [1.01, 1.66, -7.5, -4.5, -2.5], "optB88-vdW": [1.04, 1.75, -8.5, -5.4, -3.2], "RPBE": [0.97, 1.77, -8.6, -5.5, -3.3], "bonds_at_the_saddle": "H–H 1.09 Å, H–F 1.17 Å", "log10_prefactor": 10.0}]}, "the_precursor_alone": {"about": "One dose and purge of the precursor on the clean face at 400 °C, in rev-vdW-DF2's simulation.", "gases_given_off_less_taken_up_per_nm2": {"PtF6(g)": -9.4, "PtF4(g)": 6.0, "SiF4(g)": 4.9, "F2(g)": 0.87, "PtF5(g)": 0.18, "F(g)": 0.064}, "left_on_each_nm2": {"F*": 10, "Pt*": 5.5}, "doubt": "For its gases to leave at 400 °C, the model's crowding has to weaken their binding: PtF4's by at least 3.1 eV and F2's by at least 6.7 eV. On a real face they may stay, or react in another way.", "one_of_its_routes": "PtF6(g) → PtF4(g) + 2 F*", "steps": [{"step": "PtF6(g) → PtF6*", "values": "as above"}, {"step": "PtF6* → PtF4* + 2 F*, with no saddle by assumption", "values": "as above"}, {"step": "PtF4* → PtF4(g)", "rev-vdW-DF2": [5.53, 5.53, -41.2, -31.2, -24.1], "r²SCAN+rVV10": [6.19, 6.19, -48.3, -37.0, -29.0], "optB88-vdW": [5.65, 5.65, -42.6, -32.3, -25.0], "RPBE": [4.48, 4.48, -30.1, -21.9, -16.3], "log10_prefactor": 17.5}]}, "by_thermodynamics": {"about": "Each reactant's most favourable overall reaction by itself or with the film, whatever its rate, among the calculated solids and this network's gases, by rev-vdW-DF2's free energy at 300 °C.", "PtF6": {"reaction": "4 PtSi(s) + PtF6(g) → 5/2 Pt2Si(s) + 3/2 SiF4(g)", "electronic energy, and free energy at 200, 300 and 400 °C with each gas at 1 bar, in eV": {"rev-vdW-DF2": [-15.88, -16.01, -16.05, -16.08], "r²SCAN+rVV10": [-16.97, -17.1, -17.14, -17.17], "optB88-vdW": [-16.14, -16.28, -16.31, -16.35], "RPBE": [-15.67, -15.81, -15.84, -15.88]}, "agreement": "The functionals agree on the sign at 300 °C, where they differ by up to 1.30 eV, or 8% of its mean size."}, "SiCl4": "none", "H2": "none"}, "decomposition_in_the_gas": {"method": "Single points in Gaussian bases in our DFT code, on PBE0-D3(BJ) structures, for the single steps that a search with the learned potential OrbMol-v2 found likeliest. Saddles have transition-state theory's rates, and bonds that break without one a ceiling, from rejoining at every collision. The rates are for 10 Pa of the vapour in 100 Pa of N2, and are forward ones alone, so less is lost where the products rejoin. Surfaces, chains and routes of several steps aren't counted, and can be far faster. Against 5 measured rates of silanes' and aluminium alkyls' eliminations at high pressure, the rates were off by a mean factor of 18.1 in ωB97M-V, 19.8 in PBE0-D3(BJ) and 86.0 in r²SCAN-D4. As free-energy barriers, in ωB97M-V, 8 differences between them of over 0.2 eV (0.68 on average) were 29% off, and 100% had the right sign. So ωB97M-V missed our pass mark (tenfold, with differences under 50% off and 85% right in sign). No transition metal's rate was checked, nor the slowing at low pressure. These rates aren't in the simulation.", "PtF6": {"fastest_at_400_°C": "PtF6 → PtF5 + F", "log10 of a ceiling on the calculated channels' forward rate per second at 200, 300 and 400 °C": {"ωB97M-V": [-3.0, -0.1, 1.7], "PBE0-D3(BJ)": [-5.3, -1.9, 0.3], "r²SCAN-D4": [-11.3, -6.4, -3.2], "ωB97M(2)": [-4.5, -1.3, 0.8], "CCSD(T)": [-3.0, -0.2, 1.7]}}, "SiCl4": {"fastest_at_400_°C": "SiCl4 → SiCl3 + Cl", "log10 of a ceiling on the calculated channels' forward rate per second at 200, 300 and 400 °C": {"ωB97M-V": [-33.7, -25.2, -19.3], "PBE0-D3(BJ)": [-31.8, -23.6, -18.0], "r²SCAN-D4": [-31.6, -23.5, -17.9], "ωB97M(2)": [-33.3, -24.9, -19.1], "CCSD(T)": [-32.7, -24.4, -18.6]}}, "H2": {"fastest_at_400_°C": "H2 → 2 H", "log10 of a ceiling on the calculated channels' forward rate per second at 200, 300 and 400 °C": {"ωB97M-V": [-39.8, -31.6, -25.8], "PBE0-D3(BJ)": [-38.0, -30.1, -24.5], "r²SCAN-D4": [-39.4, -31.3, -25.6], "ωB97M(2)": [-39.8, -31.6, -25.8], "CCSD(T)": [-40.2, -31.9, -26.1]}}}}, "simulated_growth": {"about": "Simulated every 25 °C. Growth is the metal's atoms a nm² in the last cycle, and counts from 0.15. It's unlimited, as in chemical vapour deposition, if it's over 30 or if a dose of the precursor by itself still deposits over a quarter as much after 200 to 1,900 s of it, on the shared steps, which lack any traps or routes that this cycle's add. That deposit may then still be changing, by tenfold or more. What one reactant deposits otherwise is named at about that share, and etching is a net loss of the metal. Such rates assume an endless supply of gas. Self-limited growth needn't be saturated, since the cycle may clear the residues that stop a reactant by itself. A window is where growth is self-limited, the metal's share of the deposit is within 9 at.% of the film's, the precursor doesn't go on depositing with its residues, and no foreign solid is named. One is named only if it's favoured at the end of every dose (in unlimited growth, of the precursor's), among the elements and the incomplete set of compounds, nearly all binary, that were calculated. The face also has to hold over one atom a nm² of each of its foreign elements, even if only in whole ligands, so a solid may be favoured within a window too. Of several, the one that gains most for each of its atoms is named, though another may be more stable. All four functionals put every checked deposition from a halide, a carbonyl or RuO4 too far uphill, by about half of its enthalpy's mean size, so a lack of growth, or etching, may be false even where they agree.", "doubt": "PtF4 or PtF5 leaves as fast as its vapour pressure in the model allows at 50 to 75 °C in rev-vdW-DF2; 150 to 225 °C in r²SCAN+rVV10; 100 to 150 °C in optB88-vdW. That rate is an upper bound, and the pressure can be several powers of ten off, so any etching, onset or end of growth there is unsure. Near or below the simulated amounts of Pt* and F*, DFT's layers rebuild the face or react, so their saturation is unsure, and a real face may go on reacting.", "rev-vdW-DF2": {"outcomes": {"50 to 325 °C": "no growth of PtSi", "350 to 650 °C": "self-limited growth, off the film's composition"}, "°C": [100, 150, 200, 250, 300, 350, 400], "Pt in a cycle": [0, 0, 0, 0, 0, 0.25, 0.67], "Si in a cycle": [0, 0, 0, 0, 0, 0, 0], "Pt from the precursor alone": [0, 0, 0, -0.0071, -0.034, -0.075, "etches all within reach"], "at_325_°C_where_the_cycles_give_no_growth": {"left_on_each_nm2": {"Pt*": 11, "F*": 9.7, "Cl*": 5.0, "H*": 1.2}, "most_limiting_step": "F* + H* → HF*, in the dose and purge of H2. Its barrier on the bare face is 2.48 eV. Made ten times faster both ways, it raises the growth a few cycles later from -0.00033 to 0.58, the most of 39 tried that pile up no residue. Over the last 20 of 200 more cycles the mean growth is 0.58 with that haste, and 0.079 without."}}, "r²SCAN+rVV10": {"outcomes": {"50 to 125 °C": "no growth of PtSi", "150 to 175 °C": "self-limited growth, off the film's composition", "200 to 400 °C": "no growth of PtSi", "425 to 650 °C": "self-limited growth, off the film's composition"}, "°C": [100, 150, 200, 250, 300, 350, 400], "Pt in a cycle": [0, 0.62, 0, 0, 0, 0, 0.12], "Si in a cycle": [0, 0, 0, 0, 0, 0, 0], "Pt from the precursor alone": [0, 0, 0, 0, 0, -0.023, -0.082], "still_changing_in_the_last_cycle": "400 °C", "at_125_°C_where_the_cycles_give_no_growth": {"left_on_each_nm2": {"Pt*": 11, "PtF6*": 5.6, "Cl*": 5.1, "H*": 5.0}, "most_limiting_step": "PtF6* + H* → PtF5* + HF*, in the dose and purge of H2. Its barrier on the bare face is 1.26 eV. Made ten times faster both ways, it raises the growth a few cycles later from 0.00027 to 0.64, the most of 10 tried that pile up no residue. Over the last 20 of 200 more cycles the mean growth is 0.64 with that haste, and 0.11 without."}}, "optB88-vdW": {"outcomes": {"50 °C": "no growth of PtSi", "75 to 100 °C": "self-limited growth, off the film's composition", "125 to 400 °C": "no growth of PtSi", "425 to 650 °C": "self-limited growth, off the film's composition"}, "°C": [100, 150, 200, 250, 300, 350, 400], "Pt in a cycle": [0.21, 0, 0, 0, -0.0089, -0.025, 0.13], "Si in a cycle": [0, 0, 0, 0, -0.009, -0.025, -0.025], "Pt from the precursor alone": [0, 0, 0, -0.014, -0.051, "etches all within reach", "etches all within reach"], "still_changing_in_the_last_cycle": "325 to 350 °C", "at_50_°C_where_the_cycles_give_no_growth": {"left_on_each_nm2": {"PtF6*": 6.9, "Cl*": 5.1, "H*": 5.0, "Pt*": 0.89}}}, "RPBE": {"outcomes": {"50 to 300 °C": "no growth of PtSi", "325 to 575 °C": "self-limited growth, off the film's composition", "600 °C": "no growth of PtSi", "625 °C": "etching", "650 °C": "etching; a dose converts or removes nearly all of the main solid within reach, so the amounts may depend on that assumed depth"}, "°C": [100, 150, 200, 250, 300, 350, 400], "Pt in a cycle": [0, 0, 0, 0, -0.0081, 0.49, 0.66], "Si in a cycle": [0, 0, 0, 0, -0.0082, 0, 0], "Pt from the precursor alone": [0, 0, 0, 0, -0.0061, -0.13, "etches all within reach"], "still_changing_in_the_last_cycle": "600 °C", "at_300_°C_where_the_cycles_give_no_growth": {"left_on_each_nm2": {"F*": 9.8, "Pt*": 7.5, "H*": 3.2}, "most_limiting_step": "None was found within a few cycles, but making F* + H* → HF* ten times faster both ways helps later. Over the last 20 of 200 more cycles the mean growth is 0.45 with that haste, and 0.061 without. No other step was followed so long."}}, "rev-vdW-DF2, if every adsorbate crowds every other": {"50 to 75 °C": "no growth of PtSi", "100 °C": "no growth of PtSi, with solid PtF4 favoured", "125 to 150 °C": "no growth of PtSi, with solid PtF5 favoured", "175 to 650 °C": "no growth of PtSi"}, "rev-vdW-DF2, if a metal atom can join or leave the film with one halogen, as at a kink": {"50 to 325 °C": "no growth of PtSi", "350 to 650 °C": "self-limited growth, off the film's composition"}}, "one_simulated_cycle": {"about": "Cycle 100 of rev-vdW-DF2's simulation at 375 °C, on each nm². Only the largest amounts are given.", "doses": [{"dose": "PtF6", "gases_given_off_less_taken_up": {"PtF6(g)": -2.1, "PtF4(g)": 1.5, "F2(g)": 0.77, "HF(g)": 0.15, "PtF5(g)": 0.039, "F(g)": 0.032}, "left_after_its_purge": {"Pt*": 13, "F*": 12, "Cl*": 5.0}, "change_in_solids": {"Pt(s)": 0.59}}, {"dose": "SiCl4", "gases_given_off_less_taken_up": {"SiCl4(g)": -0.023, "SiF4(g)": 0.021}, "left_after_its_purge": {"Pt*": 13, "F*": 11, "Cl*": 5.1}, "change_in_solids": {}}, {"dose": "H2", "gases_given_off_less_taken_up": {"HF(g)": 4.8, "H2(g)": -2.5, "HCl(g)": 0.089}, "left_after_its_purge": {"Pt*": 13, "F*": 6.6, "Cl*": 5.0, "H*": 0.15}, "change_in_solids": {}}]}, "simulated_window_up_to_400_°C": {"rev-vdW-DF2": "none", "r²SCAN+rVV10": "none", "optB88-vdW": "none", "RPBE": "none", "agreement": "No functional has one.", "rev-vdW-DF2, if every adsorbate crowds every other": "none", "rev-vdW-DF2, if a metal atom can join or leave the film with one halogen, as at a kink": "none", "self-limited growth, without the window's other conditions": {"rev-vdW-DF2": "350 to 400 °C", "r²SCAN+rVV10": "150 to 175 °C", "optB88-vdW": "75 to 100 °C", "RPBE": "325 to 400 °C"}}}